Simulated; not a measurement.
{"material": "amorphous SiO₂/largely crystalline HfO₂ with an oxide layer of 75% Rb and 25% Ga", "family": "dipole layers between amorphous silica and largely crystalline hafnia", "design": {"dopant": "Ga", "codopant": "Rb", "share": 75}, "added_cations_1e14_per_cm2": {"Ga": 1.81, "Rb": 5.44}, "method": "Learned potentials made this structure. NEP89 quenched the two films, and PET-MAD relaxed them, and then, with every mass set to 25 u, melted the middle of the stack at 5000 K, held it at 3200 K for 4.5 ps, cooled it to 1400 K in 9 ps and then to 100 K, and relaxed it. r²SCAN at 500 eV (PAW, Γ point, dipole correction) then relaxed it for up to 12 steps, towards 0.12 eV/Å. Atoms tagged 0 stayed where the potentials put them, and those tagged 2 moved as one body. The undoped stacks' and crystalline oxides' values were calculated beforehand in the DFT code, with the same PAW files. A threshold shift is the vacuum step of a blank, which is the same stack with a layer of HfO₂, less this stack's.", "check_against_measurements": "This method missed its check: for six elements, differences between mean shifts were 0.32 V off, where 0.25 was allowed and predicting no change gives 0.44. That supports a large change's direction, and not its size. The other quantities are unchecked. No measured shift was compared for Ga. No measured shift was compared for Rb.", "limits": "There is no silicon channel, gate metal or fixed charge, and the layer was put at the interface by hand. The potentials have no explicit long-range electrostatics. PET-MAD's energies favour large dipoles more than r²SCAN's do, so it probably exaggerates differences between layers. The slab's free faces can set its gap. The melt's height is fixed by an assumed volume for each oxide, which the added thickness mostly repeats.", "note": "This is one small glass. Its step scatters from glass to glass by 0.6 to 1.2 V, depending on the layer, so only the mean of many is a prediction. A state's shares are as the DFT code divides it among the atoms, and another division would give other shares.", "zero_of_the_shifts": "The blank only adds HfO₂ to HfO₂, which should shift nothing, yet its vacuum step lies 0.26 ± 0.05 V from that of the stack with no layer, for an unknown cause. So the zero of these shifts is unsure by about that much, and those from the blank were mostly more negative than the measured ones.", "threshold_shift_of_all_cells_V": {"mean": -1.394, "standard_error": 0.114, "cells": 125, "mean_from_the_stack_with_no_layer": -1.127}, "r2SCAN": {"vacuum_step_hafnia_less_silica_eV": 0.139, "slab_gap_eV": 3.656, "highest_filled_state_shares": {"O": 0.95, "Si": 0.0, "Hf": 0.05, "Ga": 0.0, "Rb": 0.0}, "lowest_empty_state_shares": {"O": 0.55, "Si": 0.08, "Hf": 0.02, "Ga": 0.26, "Rb": 0.09}, "threshold_shift_V": -2.524, "largest_force_left_eV_per_angstrom": 0.904, "dopants": {"Ga": {"effective_coordination_number": 3.43, "oxygen_bond_angstrom": 1.813, "share_of_its_oxygens_on_Si": 0.33, "share_of_its_oxygens_on_Hf": 0.67}, "Rb": {"effective_coordination_number": 6.33, "oxygen_bond_angstrom": 2.946, "share_of_its_oxygens_on_Si": 0.63, "share_of_its_oxygens_on_Hf": 0.4}}, "Si_O_Si_bridges": 45, "oxygens_on_one_Si": 6, "O_O_bonds": 0}, "structure_from_the_learned_potentials": {"cell_angstrom": [10.5, 10.5, 29.0], "elements": "O Si Si Si O O O Si O O O Si Si O Si O Si Si Si O Si O O Si O O O Si Si O O O O O Si O O Si O O Si O O O O Si O O Si O O O O Si O Si O O O Si Si O O Si O O O O O O O O Hf O O Hf O O O O Hf O O Hf Hf O Hf O O O Hf O Hf O O O O O Hf O Hf O O O Hf O O Hf O O Hf Hf O O Hf O O O O Hf Hf O O O O Hf O Hf O O Hf O O O Hf O O O Hf O Hf O O Hf O Ga O Rb O O Ga O O Rb Rb Rb Rb Rb", "tags": "11100011111001000110111001011001110001011000001100101011000001110010000121212211121221122211111221212111221211112122221122111122221211222222112111111111111111", "positions_angstrom": [[2.824, 4.545, 12.278], [3.934, 5.108, 11.311], [6.437, 7.34, 9.198], [1.159, 3.825, 6.002], [6.919, 7.622, 6.018], [6.469, 1.469, 6.239], [10.189, 4.003, 9.889], [9.457, 2.679, 10.579], [10.266, 8.688, 13.109], [7.715, 0.148, 11.235], [3.859, 9.659, 11.201], [8.874, 3.632, 6.327], [10.361, 4.846, 8.503], [2.229, 8.527, 12.712], [3.841, 4.795, 5.806], [1.033, 4.197, 7.589], [7.846, 0.888, 6.916], [7.23, 1.057, 9.991], [4.756, 9.883, 9.866], [4.77, 3.497, 5.407], [6.942, 5.59, 11.771], [9.971, 1.282, 9.857], [3.694, 6.806, 11.161], [8.081, 8.376, 6.901], [1.217, 0.791, 8.239], [8.186, 4.691, 12.038], [1.856, 8.238, 7.419], [3.662, 8.221, 11.981], [0.385, 0.023, 9.441], [8.982, 2.022, 6.621], [10.392, 9.069, 8.871], [5.454, 4.899, 11.83], [7.206, 9.315, 13.372], [6.113, 7.971, 15.302], [2.26, 1.358, 7.136], [3.602, 4.779, 7.405], [3.718, 9.927, 8.629], [7.484, 0.351, 12.876], [2.317, 4.683, 5.213], [7.844, 2.55, 10.306], [10.31, 1.639, 13.438], [7.567, 8.204, 8.461], [1.594, 2.268, 5.987], [10.159, 4.002, 5.376], [4.715, 6.122, 5.484], [6.066, 3.047, 6.29], [5.605, 8.531, 9.899], [5.588, 0.785, 9.913], [0.318, 7.854, 7.895], [0.245, 6.421, 8.668], [1.024, 9.98, 10.861], [8.157, 9.908, 6.36], [8.944, 0.756, 13.534], [4.162, 3.597, 8.347], [10.139, 2.555, 12.047], [6.287, 8.046, 13.687], [7.372, 3.883, 5.766], [3.384, 2.216, 7.948], [7.768, 0.681, 8.502], [3.17, 9.232, 7.253], [5.41, 7.195, 6.494], [3.932, 4.179, 9.859], [6.992, 6.336, 10.289], [0.965, 9.559, 12.454], [5.585, 6.609, 8.009], [2.811, 0.039, 6.36], [1.06, 0.522, 13.189], [9.612, 7.793, 6.774], [8.996, 4.578, 7.65], [4.389, 8.449, 6.562], [5.712, 3.369, 7.862], [6.846, 6.755, 12.941], [4.208, 10.497, 23.358], [8.868, 6.963, 15.147], [5.68, 10.498, 21.973], [3.167, 10.459, 19.611], [2.915, 8.754, 23.73], [8.2, 6.996, 21.779], [4.342, 8.766, 19.921], [9.604, 8.774, 19.795], [0.535, 1.77, 18.492], [8.204, 3.497, 21.78], [7.093, 0.044, 18.187], [4.208, 3.497, 23.361], [6.792, 5.25, 22.264], [7.062, 8.742, 20.144], [0.568, 5.243, 18.581], [5.675, 6.998, 21.971], [0.109, 1.747, 23.781], [0.108, 8.748, 23.783], [5.818, 1.685, 18.594], [7.074, 5.325, 19.895], [8.476, 3.514, 19.647], [7.064, 1.717, 20.181], [1.862, 3.503, 18.089], [2.955, 10.498, 21.772], [5.356, 8.746, 23.786], [1.815, 8.744, 19.977], [9.46, 3.497, 23.361], [1.866, 0.103, 18.086], [1.542, 5.252, 22.259], [1.778, 1.76, 20.1], [1.809, 5.211, 20.15], [9.595, 5.26, 19.986], [1.545, 1.749, 22.258], [0.424, 7.0, 21.968], [6.472, 5.35, 16.438], [6.795, 1.747, 22.266], [4.629, 10.475, 18.016], [9.592, 1.77, 19.93], [5.837, 8.808, 18.539], [8.526, 7.043, 19.611], [5.68, 3.498, 21.974], [4.825, 7.027, 18.134], [1.544, 8.75, 22.256], [0.429, 10.499, 21.967], [0.107, 5.249, 23.784], [5.353, 5.249, 23.787], [1.994, 6.826, 18.084], [3.205, 3.46, 19.614], [9.458, 6.998, 23.36], [8.206, 10.491, 21.78], [4.292, 5.172, 19.772], [9.885, 0.082, 18.077], [7.103, 3.292, 18.19], [8.506, 0.007, 19.641], [2.953, 3.5, 21.777], [9.463, 10.495, 23.36], [8.166, 5.25, 23.734], [8.169, 1.75, 23.735], [0.549, 8.81, 18.219], [2.913, 5.254, 23.73], [7.412, 7.535, 17.927], [9.897, 3.539, 18.122], [6.794, 8.748, 22.264], [2.948, 7.007, 21.774], [0.428, 3.5, 21.968], [2.916, 1.75, 23.729], [4.205, 6.999, 23.359], [5.357, 1.747, 23.786], [3.282, 6.972, 19.614], [9.982, 6.923, 18.131], [8.166, 8.747, 23.737], [5.801, 5.024, 18.265], [4.712, 8.249, 13.216], [7.376, 6.895, 16.163], [0.156, 2.572, 14.646], [0.138, 5.752, 12.225], [0.651, 8.718, 16.163], [4.61, 3.339, 17.994], [10.0, 8.297, 14.881], [6.347, 1.329, 13.341], [4.316, 1.705, 19.942], [3.304, 7.447, 15.721], [4.597, 0.252, 14.984], [7.796, 3.564, 14.59], [2.738, 1.982, 11.216], [2.463, 3.743, 15.056]]}, "structure_after_r2SCAN": {"cell_angstrom": [10.5, 10.5, 29.0], "elements": "O Si Si Si O O O Si O O O Si Si O Si O Si Si Si O Si O O Si O O O Si Si O O O O O Si O O Si O O Si O O O O Si O O Si O O O O Si O Si O O O Si Si O O Si O O O O O O O O Hf O O Hf O O O O Hf O O Hf Hf O Hf O O O Hf O Hf O O O O O Hf O Hf O O O Hf O O Hf O O Hf Hf O O Hf O O O O Hf Hf O O O O Hf O Hf O O Hf O O O Hf O O O Hf O Hf O O Hf O Ga O Rb O O Ga O O Rb Rb Rb Rb Rb", "tags": "11100011111001000110111001011001110001011000001100101011000001110010000121212211121221122211111221212111221211112122221122111122221211222222112111111111111111", "positions_angstrom": [[2.942, 4.531, 12.288], [4.008, 5.052, 11.254], [6.446, 7.331, 9.193], [1.159, 3.825, 6.002], [6.919, 7.622, 6.018], [6.469, 1.469, 6.239], [10.227, 3.955, 9.894], [9.497, 2.664, 10.686], [10.179, 8.536, 12.473], [7.717, 0.101, 11.205], [3.873, 9.649, 11.152], [8.874, 3.632, 6.327], [10.361, 4.846, 8.503], [2.235, 8.34, 12.496], [3.841, 4.795, 5.806], [1.033, 4.197, 7.589], [7.846, 0.888, 6.916], [7.249, 1.047, 9.999], [4.78, 9.895, 9.84], [4.77, 3.497, 5.407], [6.979, 5.503, 11.691], [10.041, 1.243, 9.987], [3.819, 6.734, 11.041], [8.081, 8.376, 6.901], [1.217, 0.791, 8.239], [8.248, 4.632, 11.945], [1.856, 8.238, 7.419], [3.706, 8.163, 11.827], [0.413, 0.016, 9.418], [8.982, 2.022, 6.621], [10.392, 9.069, 8.871], [5.534, 4.74, 11.67], [7.404, 9.087, 13.151], [6.205, 7.95, 15.116], [2.26, 1.358, 7.136], [3.602, 4.779, 7.405], [3.718, 9.927, 8.629], [7.495, 0.18, 12.85], [2.317, 4.683, 5.213], [7.894, 2.511, 10.353], [10.384, 1.346, 13.47], [7.567, 8.204, 8.461], [1.594, 2.268, 5.987], [10.159, 4.002, 5.376], [4.715, 6.122, 5.484], [6.066, 3.047, 6.29], [5.618, 8.531, 9.888], [5.603, 0.8, 9.893], [0.318, 7.854, 7.895], [0.245, 6.421, 8.668], [1.28, 9.938, 10.653], [8.157, 9.908, 6.36], [8.956, 0.589, 13.519], [4.162, 3.597, 8.347], [10.175, 2.48, 12.199], [6.289, 8.03, 13.51], [7.372, 3.883, 5.766], [3.384, 2.216, 7.948], [7.768, 0.681, 8.502], [3.17, 9.232, 7.253], [5.41, 7.195, 6.494], [3.885, 4.134, 9.841], [7.021, 6.308, 10.248], [0.997, 9.376, 12.158], [5.585, 6.609, 8.009], [2.811, 0.039, 6.36], [1.068, 0.288, 12.984], [9.612, 7.793, 6.774], [8.996, 4.578, 7.65], [4.389, 8.449, 6.562], [5.712, 3.369, 7.862], [6.709, 6.642, 12.845], [4.268, 10.221, 22.406], [8.883, 6.633, 14.484], [5.741, 10.222, 21.021], [3.219, 10.224, 18.661], [2.976, 8.479, 22.778], [8.261, 6.721, 20.827], [4.405, 8.514, 18.924], [9.675, 8.516, 18.885], [0.544, 1.54, 17.293], [8.264, 3.222, 20.828], [7.159, -0.254, 17.233], [4.269, 3.222, 22.409], [6.853, 4.975, 21.312], [7.129, 8.452, 19.152], [0.615, 4.997, 17.639], [5.736, 6.723, 21.019], [0.17, 1.472, 22.829], [0.169, 8.473, 22.831], [5.88, 1.415, 17.656], [7.128, 4.977, 19.101], [8.541, 3.25, 18.713], [7.146, 1.442, 19.219], [1.925, 3.313, 17.107], [3.015, 10.223, 20.82], [5.416, 8.471, 22.834], [1.882, 8.499, 19.051], [9.52, 3.222, 22.409], [1.948, -0.167, 17.087], [1.602, 4.976, 21.307], [1.819, 1.51, 19.054], [1.868, 4.946, 19.198], [9.674, 4.987, 19.079], [1.606, 1.474, 21.306], [0.485, 6.725, 21.016], [6.178, 5.038, 15.458], [6.856, 1.472, 21.314], [4.688, 10.227, 17.101], [9.661, 1.519, 18.823], [5.89, 8.498, 17.538], [8.613, 6.753, 18.751], [5.74, 3.223, 21.022], [4.784, 6.719, 17.235], [1.605, 8.474, 21.304], [0.49, 10.224, 21.015], [0.167, 4.974, 22.832], [5.414, 4.973, 22.835], [2.005, 6.61, 17.169], [3.229, 3.177, 18.679], [9.518, 6.723, 22.408], [8.267, 10.216, 20.828], [4.343, 4.897, 18.89], [9.936, -0.239, 17.087], [7.15, 3.079, 17.261], [8.573, -0.254, 18.674], [3.013, 3.224, 20.825], [9.523, 10.22, 22.408], [8.227, 4.975, 22.782], [8.23, 1.474, 22.783], [0.612, 8.52, 17.345], [2.973, 4.978, 22.778], [7.323, 6.807, 17.204], [9.9, 3.376, 17.129], [6.854, 8.473, 21.312], [3.009, 6.732, 20.822], [0.488, 3.225, 21.016], [2.977, 1.475, 22.777], [4.266, 6.724, 22.407], [5.417, 1.472, 22.834], [3.316, 6.72, 18.694], [10.008, 6.686, 17.211], [8.227, 8.472, 22.785], [5.845, 4.83, 17.478], [4.745, 8.25, 13.052], [7.338, 6.422, 15.389], [0.406, 1.956, 14.823], [0.24, 5.57, 12.307], [0.719, 8.478, 15.26], [4.667, 3.09, 17.108], [9.831, 8.1, 14.244], [6.292, 0.997, 13.379], [4.391, 1.438, 19.015], [3.416, 6.466, 14.869], [3.496, -0.395, 14.743], [7.931, 3.226, 14.475], [2.716, 1.932, 11.142], [3.432, 3.0, 14.646]]}, "run_times": ["melt and quench of 2 cells with the learned potential PET-MAD, 64 runs (158 atoms): 2,617 to 5,335 s each on 4 vCPUs (AMD EPYC, Intel Xeon).", "r²SCAN relaxation, 125 runs (158 atoms): 124 to 1,173 s each on 16 vCPUs (AMD EPYC, Intel Xeon).", "HSE06 single point, 4 runs (158 atoms): 615 to 832 s each on 16 vCPUs (Intel Xeon)."]}